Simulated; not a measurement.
{"formula": "TlCoHfS3", "space_group": "P2_1/m", "property": "relaxed structure and formation energy", "method": {"name": "r²SCAN", "program": "our DFT code", "known_error": "On compounds other than oxides and halides in our tests, it missed measured formation enthalpies by 0.06 eV per atom and volumes by 1.6% on average. Its competing phases and elements may have used any of our builds. Put on one zero, their energies agreed within 0.13 meV per atom in nine of ten, but about one magnetic run in fifty ended in another state."}, "notes": ["A learned potential took the relaxation's first steps, and DFT finished it. No distortion of lower symmetry was looked for, except any that an order of spins or orbitals brings, so the crystal may be unstable against one.", "The values with spin–orbit coupling rest on a further run, with no atom moved and the spins started along c. All the others leave it out. In our tests on six compounds, our DFT code and VASP differed by 0.01 eV per atom on average in the coupling's effect on the formation energy.", "The hull is built from a list of measured and predicted phases of these elements, in the same method. Most of those were relaxed by a learned potential and then loosely by DFT, which in a few left the potential's cell as it was.", "In our tests the cohesive energies of 22 transition metals missed by 0.4 eV per atom on average, and a compound carries its elements' errors in proportion.", "Without spin–orbit coupling, which lowers free atoms of Tl, Pb, Bi and Po, the cohesive energy is too high.", "A label such as S1 counts that element's sites, in the structure's order.", "Our list of phases has no other structure of this formula, so none was compared.", "Its gap is called direct or indirect in the zone of the magnetic cell, which is twice as large as the crystal's primitive cell and folds its bands.", "r²SCAN's large moments can open a gap in a chalcogenide or pnictide of Fe, Co or Ni that is really a metal, as FeSe is, though a real gap may also be over twice as wide.", "r²SCAN can choose the wrong magnetic order, or give one to a crystal that really has none.", "r²SCAN puts the magnetic metals Cr, Fe and Co too low in energy beside many of their compounds, so this crystal's energy above the hull may be too high."], "caution": "Some of these results are doubtful; see the notes after them.", "structure": {"cell": {"a": 8.492, "b": 3.664, "c": 9.295, "beta": 112.36}, "sites": [["Tl", "2e", 0.2329, 0.25, 0.2512], ["Co", "2e", 0.0768, 0.25, 0.6078], ["Hf", "2e", 0.6905, 0.25, 0.1632], ["S", "2e", 0.1146, 0.25, 0.8646], ["S", "2e", 0.5325, 0.25, 0.8581], ["S", "2e", 0.7861, 0.25, 0.4511]], "relaxed_in": "r²SCAN", "before_relaxation": {"source": "a calculated one from the Alexandria database", "space_group": "P2_1/m", "cell": {"a": 8.681, "b": 3.631, "c": 9.196, "beta": 113.35}, "sites": [["Tl", "2e", 0.2171, 0.25, 0.244], ["Co", "2e", 0.0854, 0.25, 0.5995], ["Hf", "2e", 0.6869, 0.25, 0.1629], ["S", "2e", 0.1207, 0.25, 0.8613], ["S", "2e", 0.5321, 0.25, 0.8528], ["S", "2e", 0.803, 0.25, 0.4637]]}}, "values": {"formation_energy_eV_per_atom": -1.121, "energy_above_hull_meV_per_atom": 4, "cohesive_energy_eV_per_atom": 4.79, "band_gap_eV": 0.78, "gap_is_direct": false, "least_direct_gap_eV": 0.88, "density_g_per_cm3": 6.68, "volume_Å3_per_atom": 22.29, "magnetic_order": "antiferromagnetic", "kind_of_order_is_decided_in_this_method": true, "net_moment_μB_per_formula_unit": 0.0, "formation_energy_with_spin_orbit_eV_per_atom": -1.092, "band_gap_with_spin_orbit_eV": 0.77, "dimensions_of_bonding": 3, "is_polar": false, "nearest_neighbours_Å": {"Co–S": 2.28, "Hf–S": 2.48, "Tl–S": 3.15}, "neighbours": {"Tl": "7 S at 3.15 to 3.37 Å and 2 Tl at 3.66 Å", "Co": "4 S (1 at 2.28 and 3 at 2.34 Å), 2 Co at 2.66 Å and 2 Hf at 2.93 Å [CoS₄ tetrahedron, angles 103 to 111°]", "Hf": "6 S at 2.48 to 2.64 Å, 2 Co at 2.93 Å and 2 Hf at 3.66 Å [HfS₆ octahedron, angles 82 to 99°]", "S1": "1 Co at 2.28 Å, 2 Hf at 2.55 Å and 3 Tl (2 at 3.29 and 1 at 3.34 Å)", "S2": "3 Hf (2 at 2.59 and 1 at 2.64 Å) and 2 Tl at 3.15 Å", "S3": "3 Co at 2.34 Å, 1 Hf at 2.48 Å and 2 Tl at 3.37 Å"}, "shortest_distances_of_other_pairs_Å": {"Tl–Co": 3.82}, "lowest_mixture_of_other_formulas": [{"formula": "Tl2HfS3", "space_group": "P2_1/m", "share_of_atoms": 0.5, "formation_energy_eV_per_atom": -1.177, "structure_is_by_analogy": true}, {"formula": "HfS2", "space_group": "P-3m1", "share_of_atoms": 0.25, "formation_energy_eV_per_atom": -1.804, "structure_is_from": "the Materials Project"}, {"formula": "CoS", "space_group": "F-43m", "share_of_atoms": 0.167, "formation_energy_eV_per_atom": -0.51, "structure_is_from": "our own calculations"}, {"formula": "Co", "share_of_atoms": 0.083}], "energy_above_that_mixture_meV_per_atom": 4}, "notes_on_the_results": {"notes": ["Through its 7 S, Tl shares faces with 2 Tl, edges with 2 Tl, 3 Co and 4 Hf, and corners with 3 Co and 6 Hf. Through its 4 S, Co shares edges with 3 Tl, 2 Co and 2 Hf, and corners with 3 Tl, 2 Co (Co–S–Co 103°) and 1 Hf. Through its 6 S, Hf shares edges with 4 Tl, 2 Co and 4 Hf, and corners with 6 Tl and 1 Co.", "The formation energy is relative to hcp Tl, ferromagnetic fcc Co (lower in r²SCAN than its usual form), hcp Hf and orthorhombic S₈.", "Against the structure on which the magnetic orders were first compared, the lowest one's relaxation strains the crystal by up to 1.4% and shifts atoms by up to 0.10 Å."]}, "run_times": {"relaxation_and_ground_state": ["The learned potential PET-OMat, first guess at the structure, which DFT may not use (12 atoms): 10 s on 4 vCPUs (Intel Xeon).", "Our DFT code, r²SCAN single point, 2 runs (12 atoms): 19 s (40 k-points, spin-polarised) and 29 s (168 k-points, light settings) on 4 vCPUs (Intel Xeon).", "Our DFT code, r²SCAN single point, 12 runs (spin-polarised, light settings): from 10 s (12 atoms, 168 k-points) to 67 s (24 atoms, 90 k-points) on 16 vCPUs, summing to 6.0 min.", "Our DFT code, r²SCAN relaxation, 2 runs (12 atoms, spin-polarised): 4.6 min (144 k-points, 13 steps) and 6.5 min (350 k-points, 6 steps) on 16 vCPUs.", "Our DFT code, r²SCAN relaxation, 4 runs (spin-polarised): from 27 s (24 atoms, 72 k-points, 2 steps) to 71 s (12 atoms, 72 k-points, 8 steps) on 16 vCPUs (Intel Xeon), summing to 3.2 min.", "Our DFT code, r²SCAN single point with band energies, 3 runs (24 atoms, spin-polarised): from 35 s (30 k-points, bands at 14 k-points) to 84 s (72 k-points, bands at 96 k-points) on 16 vCPUs (Intel Xeon), summing to 2.8 min.", "Our DFT code, r²SCAN+SOC single point with band energies (24 atoms, 30 k-points, bands at 14 k-points): 2.6 min on 16 vCPUs (Intel Xeon).", "Together these used 6.9 vCPU-hours."]}}